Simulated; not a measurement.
{"formula": "CrSb2", "space_group": "Pnnm", "property": "relaxed structure and ground state", "method": {"name": "PBE0", "program": "dft", "in_general": "The crystal is relaxed with density functional theory in a plane-wave PAW code, using PBE0, a hybrid functional with a quarter of exact exchange, with spin. DFT starts from a learned potential's guess (PET-MAD or PET-OMat) where that lies near the starting structure, and from the starting structure too where the guess goes far. A few collinear magnetic orders are tried wherever a moment survives, and the relaxation keeps the starting symmetry unless such an order lowers it. All this is at 0 K, for perfectly ordered crystals, without zero-point energy, spin–orbit coupling, a Hubbard U or long-range dispersion forces. Here r²SCAN relaxes each crystal first and searches its magnetic orders. PBE0 then relaxes it again on a coarser k-mesh, and its energy is corrected to the usual mesh by the change that r²SCAN shows between the two. In HSE06, where we tested it, that leaves an error of about 2 meV per atom in an insulator, and up to 20 in a metal. Where both functionals give a crystal no moments and a gap of over 0.15 eV, and r²SCAN shows that the coarser mesh displaces its structure, that is corrected in the same way.", "caveats": ["In a magnetic alloy or element, PBE0 has several states of the d orbitals, and one of lower symmetry may lie below this one. In our tests in HSE06 one did in four of eight such metals, by 0.04 to 0.21 eV per atom. Opposed spins can themselves lower the symmetry and reach such a state, so the difference between the two orders may be off by as much."]}, "notes": ["In a magnetic alloy or element, PBE0 has several states of the d orbitals, and one of lower symmetry may lie below this one. In our tests in HSE06 one did in four of eight such metals, by 0.04 to 0.21 eV per atom. Opposed spins can themselves lower the symmetry and reach such a state, so the difference between the two orders may be off by as much.", "PBE0 began from r²SCAN's result, and ran on a coarser k-mesh. Its energy is corrected to the usual mesh by the change that r²SCAN shows between the two, which in a metal leaves it uncertain by 5 to 20 meV per atom."], "structure": {"cell": {"a": 6.181, "b": 6.99, "c": 3.258}, "sites": [["Cr", "2a", 0, 0, 0], ["Sb", "4g", 0.1701, 0.3647, 0]], "relaxed_in": "PBE0", "starting_structure": "a measured one from the Crystallography Open Database", "before_relaxation": {"space_group": "Pnnm", "cell": {"a": 6.027, "b": 6.874, "c": 3.272}, "sites": [["Cr", "2a", 0, 0, 0], ["Sb", "4g", 0.1764, 0.3638, 0]]}}, "values": {"volume_Å3_per_atom": 23.46, "density_g_per_cm3": 6.97, "formation_energy_eV_per_atom": -0.124, "band_gap_eV": 0.0, "magnetic_order": "antiferromagnetic", "net_spin_moment_μB_per_formula_unit": 0.0, "largest_atomic_spin_moment_μB": 3.42}, "measured": ["Measured at an unlisted temperature: a = 6.027 Å, b = 6.874 Å and c = 3.272 Å (Acta Chemica Scandinavica A 33, 469, 1979; COD 9012573). The relaxed volume is 3.8% larger. In the measured cell, the relaxed fractional coordinates put every atom within 0.04 Å of its measured place."], "notes_on_the_results": {"notes": ["Relaxed CrSb₂: space group Pnnm, 6 atoms in the primitive cell, 23.46 Å³ per atom, 6.97 g/cm³", "Neighbours: Cr has 6 Sb (2 at 2.76 and 4 at 2.78 Å) and 2 Cr at 3.26 Å. Sb has 3 Cr (1 at 2.76 and 2 at 2.78 Å) and 3 Sb (1 at 2.83 and 2 at 3.26 Å).", "Formation energy: −0.124 eV per atom, from antiferromagnetic bcc Cr (space group Im-3m) and rhombohedral Sb (space group R-3m).", "Magnetism: antiferromagnetic, with no net moment. Spins are opposed in all of the Cr–Cr pairs at 3.26 Å. The spins form alternating (011) layers, 3.0 Å apart. The moments within atomic spheres, whose radii are about 0.4 of each atom's shortest bond and so grow with it, are Cr ±3.42, Sb ±0.07 μB. r²SCAN searched the magnetic orders from 14 collinear starts, and its best with opposed spins was then relaxed in PBE0, as were parallel spins. In PBE0 it lies 50 meV per Cr below them, give or take 60 on these k-meshes, which is too little to rank them. In r²SCAN itself, the best order with opposed spins lies 71 meV per Cr below parallel spins.", "This order strains the crystal by up to 0.2% and shifts atoms by up to 0.02 Å, which is averaged out in the structure above.", "r²SCAN had relaxed the crystal to 23.43 Å³ per atom.", "Band gap (PBE0): none, so it is a metal. The run keeps the crystal's symmetry, so it would miss a gap that needs orbitals or charges to order."]}, "run_times": {"this_calculation": ["r²SCAN single point, 19 runs (spin-polarised): from 6 s (6 atoms, 60 k-points) to 31 s (6 atoms, 600 k-points) on 4 vCPUs (AMD EPYC), summing to 5.8 min.", "r²SCAN single point, 13 runs (spin-polarised): from 7 s (12 atoms, 120 k-points, light settings) to 1.9 min (24 atoms, 160 k-points) on 16 vCPUs, summing to 6.5 min.", "r²SCAN relaxation, 5 runs (spin-polarised): from 13 s (12 atoms, 128 k-points, 6 steps) to 1.9 min (24 atoms, 81 k-points, 7 steps) on 16 vCPUs, summing to 4.0 min.", "PBE0 single point, 4 runs (spin-polarised): from 3.2 min (6 atoms, 96 k-points) to 13 min (12 atoms, 48 k-points) on 16 vCPUs, summing to 26 min.", "PBE0 relaxation, 2 runs (spin-polarised): 8.8 min (6 atoms, 96 k-points, 5 steps) and 44 min (12 atoms, 48 k-points, 6 steps) on 16 vCPUs (Intel Xeon).", "Together these used 24 vCPU-hours."]}}